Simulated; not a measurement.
{"formula": "TmOsB4", "space_group": "Pbam", "property": "Bader charges", "method": {"name": "r²SCAN, with Bader's analysis of the density", "program": "our DFT code", "known_error": "In our tests on ten compounds of lanthanides with 4f in the core, our DFT code's charge on the lanthanide was 0.03 to 0.08 e higher than VASP's, and no other element's differed by more."}, "notes": ["A Bader charge is not an oxidation state: in a salt it's usually smaller, and in an alloy it also counts how the atoms share the space.", "Our own script averages the atoms' charges, and gives any maximum of the density on a bond between two like atoms of a non-metal or metalloid to those atoms.", "Electrons between the atoms, as in an electride, count as an atom's unless the density has a maximum there.", "The values leave out spin–orbit coupling.", "The remaining notes are on the crystal's structure and ground state.", "Tm is calculated as trivalent, with its 4f electrons held in the core, so their moment and levels are left out. Its PAW file is pslibrary's, regenerated with an added f projector that was set by agreement with VASP.", "The ground state's values with spin–orbit coupling are our DFT code's without it, plus the changes that VASP finds in r²SCAN, since our DFT code can't add it with our PAW files that hold 4f electrons in the core."], "structure": {"cell": {"a": 5.911, "b": 11.434, "c": 3.539}, "sites": [["Tm", "4g", 0.1286, 0.1501, 0], ["Os", "4g", 0.142, 0.4061, 0], ["B", "4h", 0.0242, 0.692, 0.5], ["B", "4h", 0.1129, 0.5472, 0.5], ["B", "4h", 0.1357, 0.9703, 0.5], ["B", "4h", 0.2091, 0.814, 0.5]], "relaxed_in": "r²SCAN", "starting_structure": "a calculated one from the Materials Project"}, "values": {"mean_charges_e": {"Tm": 1.77, "Os": -0.09, "B": -0.42}, "mean_basin_volumes_Å3": {"Tm": 12.3, "Os": 15.1, "B": 8.1}}, "ground_state": {"method": "r²SCAN", "program": "our DFT code", "energy_above_hull_meV_per_atom": 0, "magnetic_order_without_4f_moments": "none"}, "run_times": {"this_property": ["Our DFT code, r²SCAN single point with Bader charges (24 atoms, 360 k-points): 36 s on 16 vCPUs (AMD EPYC)."]}}